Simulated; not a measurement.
{"formula": "Sr10InRu4O20", "space_group": "I4/m", "property": "electric field gradients and quadrupole couplings", "method": {"name": "r²SCAN", "program": "dft", "known_error": "In our tests on 74 crystals, none a known magnet or with a U, 83 quadrupole couplings lay typically 10% from the measured ones, but small ones can be far off, and in four salts with nearly degenerate d orbitals Fe's Mössbauer splittings were mostly 1.6 to 3 times too large."}, "notes": ["The gradients are for atoms at rest. Vzz is the tensor's principal value of largest size. A coupling is the size of eQVzz/h, for the isotope's tabulated quadrupole moment Q (Stone, IAEA, INDC(NDS)-0833, 2021). A site's number counts its element's sites in the structure's order.", "Spin–orbit coupling is left out, which can move the gradients at and beside In. In our tests it moved some heavy elements' by next to nothing, and Bi's in Bi₂Se₃ by over half.", "The gradients are those of the magnetic state, whose order, uneven filling of the orbitals or slight distortion can give a site a gradient or an asymmetry that the structure's symmetry forbids. Where it makes a site's atoms differ, the largest is given. An NQR line leaves out the hyperfine field of that order, which would split it.", "The remaining notes are on the crystal's structure and ground state.", "Without a U, r²SCAN can turn an insulating oxide or halide with moments into a metal.", "r²SCAN can give a metal moments that are too large, or that the real one lacks, and can choose the wrong order."], "caution": "The crystal's structure or ground state is in some doubt; see the notes after the results.", "structure": {"cell": {"a": 8.831, "c": 12.624}, "sites": [["Sr", "4e", 0, 0, 0.3557], ["Sr", "16i", 0.1011, 0.2997, 0.1456], ["In", "2a", 0, 0, 0], ["Ru", "8h", 0.2, 0.595, 0], ["O", "4c", 0, 0.5, 0], ["O", "4e", 0, 0, 0.1676], ["O", "8h", 0.1022, 0.7867, 0], ["O", "8h", 0.3016, 0.3965, 0], ["O", "16i", 0.0963, 0.2985, 0.3391]], "relaxed_in": "r²SCAN", "starting_structure": "a guess, made by putting other elements into another crystal's structure, and relaxing or resizing it with learned potentials"}, "values": {"sites": {"Sr1": {"Vzz_1e21_V_per_m2": -5.67, "asymmetry": 0.0, "isotope": "87Sr", "quadrupole_coupling_size_MHz": 41.8, "highest_NQR_line_MHz": 6.97}, "Sr2": {"Vzz_1e21_V_per_m2": -4.05, "asymmetry": 0.31, "isotope": "87Sr", "quadrupole_coupling_size_MHz": 29.9, "highest_NQR_line_MHz": 4.94}, "In": {"Vzz_1e21_V_per_m2": -9.19, "asymmetry": 0.0, "Vzz_axis": "along c (towards a neighbouring O)", "isotope": "115In", "quadrupole_coupling_size_MHz": 171, "highest_NQR_line_MHz": 28.6}, "Ru": {"Vzz_1e21_V_per_m2": 3.48, "asymmetry": 0.4, "isotope": "101Ru", "quadrupole_coupling_size_MHz": 38.7, "highest_NQR_line_MHz": 11.3}, "O1": {"Vzz_1e21_V_per_m2": 9.48, "asymmetry": 0.16, "isotope": "17O", "quadrupole_coupling_size_MHz": 5.87, "highest_NQR_line_MHz": 1.75}, "O2": {"Vzz_1e21_V_per_m2": 2.6, "asymmetry": 0.0, "isotope": "17O", "quadrupole_coupling_size_MHz": 1.61, "highest_NQR_line_MHz": 0.483}, "O3": {"Vzz_1e21_V_per_m2": 8.8, "asymmetry": 0.05, "isotope": "17O", "quadrupole_coupling_size_MHz": 5.44, "highest_NQR_line_MHz": 1.63}, "O4": {"Vzz_1e21_V_per_m2": 8.97, "asymmetry": 0.14, "isotope": "17O", "quadrupole_coupling_size_MHz": 5.55, "highest_NQR_line_MHz": 1.66}, "O5": {"Vzz_1e21_V_per_m2": 6.02, "asymmetry": 0.25, "isotope": "17O", "quadrupole_coupling_size_MHz": 3.72, "highest_NQR_line_MHz": 1.1}}}, "ground_state": {"method": "r²SCAN", "program": "dft", "energy_above_hull_meV_per_atom": 1, "magnetic_order": "ferromagnetic", "kind_of_order_is_decided_in_this_method": false}, "notes_on_the_results": {"notes": ["By Löwdin's projections, In's p orbital along the axis of Vzz holds 0.45 electrons, and the two across it 0.43 each on average. These counts move charge from anions to cations, so they compare only between sites with like neighbours, and to about 0.03 electron. In our tests an imbalance of under 0.2 electron followed the gradient poorly.", "At Sr1, Sr2, Ru, O1, O2, O3, O4 and O5, a coarser mesh of k-points may change the gradient by up to a quarter, or by 0.04 × 10²¹ V/m² where it is small.", "The remaining notes are on the crystal's structure and ground state.", "The magnetic order is undecided, since the lowest states are too close to rank with confidence.", "The ground state leaves out spin–orbit coupling, which is strong on Ru, and can change or remove the moments, and with them the order and any gap."]}, "run_times": {"this_property": ["r²SCAN single point with electric field gradients, 2 runs (35 atoms, spin-polarised): 34 s (5×5×5 k-mesh) and 2.0 min (200 k-points) on 16 vCPUs.", "r²SCAN single point (35 atoms, 200 k-points, spin-polarised): 81 s on 16 vCPUs (AMD EPYC).", "Together these used 63 vCPU-minutes."]}}